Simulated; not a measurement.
{"formula": "CsSrPuCl6", "space_group": "P-31c", "property": "magnetic ground state among collinear orders", "method": {"name": "r²SCAN+rVV10", "program": "dft", "known_error": "On compounds of Ce, Yb and the actinides in our tests, it told rightly whether a magnet has a net moment or is an antiferromagnet in 29 of 41, and gave moments to 30 of 43 that have no magnetic order."}, "notes": ["The moments are spins alone, and a site's is that within a sphere whose radius is about 0.4 of its atom's shortest bond.", "The values with spin–orbit coupling rest on a further run, with no atom moved and the spins started along c. All the others leave it out. A small change in an actinide's spin doesn't show that the coupling matters little.", "A partly filled 5f shell has several states in r²SCAN, and a calculation can end in one that is up to 0.1 eV per atom above the lowest, with another gap and another ranking of the magnetic orders.", "The moments on plutonium are the spins alone, without the orbital moment, which opposes the spin and is usually as large or larger. The real moments on plutonium, and their order, may be quite different, or they may vanish. With five 5f electrons plutonium's real moment is about 1 μB at most, and with six it is zero, so a larger spin here doesn't mean a larger real moment.", "r²SCAN puts the filled 5f levels of plutonium too high and the empty ones too low, so the real gap may be much wider than r²SCAN's, as it was by 1.5 to 2 eV in our tests of three dioxides.", "With spin–orbit coupling a gap in r²SCAN+rVV10 is usually too narrow, so it needn't be nearer the real one than the gap without."], "caution": "Some of these results are doubtful; see the notes after them.", "structure": {"cell": {"a": 7.478, "c": 13.837}, "sites": [["Cs", "2b", 0, 0, 0], ["Sr", "2c", "1/3", "2/3", 0.25], ["Pu", "2d", "2/3", "1/3", 0.25], ["Cl", "12i", 0.0154, 0.3891, 0.6376]], "relaxed_in": "r²SCAN+rVV10", "starting_structure": "a calculated one from the Alexandria database"}, "values": {"magnetic_order": "ferromagnetic", "kind_of_order_is_decided_in_this_method": false, "net_moment_μB_per_formula_unit": 5.0, "magnetisation_T": 0.17, "site_moments_μB": {"Pu": 4.71}, "with_spin_orbit": {"sizes_of_spin_moments_μB": {"Pu": 4.55}, "net_spin_moment_μB_per_formula_unit": 4.86}, "without_it_on_the_same_k_points": {"sizes_of_spin_moments_μB": {"Pu": 4.71}, "net_spin_moment_μB_per_formula_unit": 5.0}}, "ground_state": {"method": "r²SCAN+rVV10", "program": "dft", "energy_above_hull_meV_per_atom": 67}, "notes_on_the_results": {"notes": ["The magnetic order is undecided, since the lowest states are too close to rank with confidence. One of them has opposed spins and no net moment, and the values are for another. The spins lie 7.5 Å or more apart and hardly couple, so they would be paramagnetic at all but the lowest temperatures.", "This is the lowest state found from 14 collinear starts. With the two compared states relaxed and with the full k-points, the best other state, in which the share of Pu–Pu pairs that are opposed is none at 7.47 Å and all at 8.14 Å, lies within 0.1 meV per Pu of it.", "Parallel spins gain 298 meV per Pu on leaving the crystal's symmetry, under which the electrons share a degenerate level's orbitals equally. That comes from filling some of those orbitals rather than others, together with the distortion, and mostly from the filling if the atoms hardly move.", "Spin–orbit coupling, which the search of orders leaves out, splits an f shell's levels by itself, so the real crystal may gain nothing by distorting.", "A distortion to a lower symmetry strains the crystal by up to 0.5% and shifts atoms by up to 0.05 Å, which is averaged out in the structure that is given."]}}